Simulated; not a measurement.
{"formula": "BaPt2Si4", "space_group": "I4/mmm", "property": "electric field gradients and quadrupole couplings", "method": {"name": "r²SCAN", "program": "dft", "known_error": "These runs use's own PAW data, which differ from the ground state's."}, "notes": ["The gradients are for atoms at rest. Vzz is the tensor's principal value of largest size. A coupling is the size of eQVzz/h, for the isotope's tabulated quadrupole moment Q (Stone, IAEA, INDC(NDS)-0833, 2021).", "Spin–orbit coupling is left out, which can move the gradients at and beside Pt. In our tests it moved some heavy elements' by next to nothing, and Bi's in Bi₂Se₃ by over half.", "We haven't compared a gradient at Pt with measurement, so the known error doesn't cover it."], "caution": "Some of these results are doubtful; see the notes after them.", "structure": {"cell": {"a": 6.894, "c": 6.286}, "sites": [["Ba", "2a", 0, 0, 0], ["Pt", "4d", 0, 0.5, 0.25], ["Si", "8j", 0.2547, 0.5, 0]], "relaxed_in": "r²SCAN", "starting_structure": "a calculated one from the Alexandria database"}, "values": {"sites": {"Ba": {"Vzz_1e21_V_per_m2": -2.69, "asymmetry": 0.0, "isotope": "137Ba", "quadrupole_coupling_size_MHz": 15.3, "highest_NQR_line_MHz": 7.67}, "Pt": {"Vzz_1e21_V_per_m2": 5.65, "asymmetry": 0.0, "Vzz_axis": "along c"}, "Si": {"Vzz_1e21_V_per_m2": 1.36, "asymmetry": 0.31}}}, "ground_state": {"method": "r²SCAN", "program": "dft", "energy_above_hull_meV_per_atom": 101, "magnetic_order": "none"}, "notes_on_the_results": {"notes": ["By Löwdin's projections in the DFT code, Pt's d orbitals hold 8.98 electrons, and dxy + dx²−y² − (dxz + dyz)/2 − dz² is +0.05, with z along the axis of Vzz. These counts move charge from anions to cations, so they compare only between sites with like neighbours, and to about 0.03 electron. A positive imbalance makes Vzz more positive, but uneven p orbitals, which aren't counted, often outweigh it.", "The gradient at Pt is what is left of large parts that cancel.", "At Ba and Si, a coarser mesh of k-points may change the gradient by up to a quarter, or by 0.04 × 10²¹ V/m² where it is small."]}, "run_times": {"this_property": ["r²SCAN single point with electric field gradients (7 atoms, 14×14×14 k-mesh): 39 s on 4 vCPUs (Intel Xeon).", "r²SCAN single point with electric field gradients on a coarser k-mesh as a check (7 atoms, 11×11×11 k-mesh): 17 s on 4 vCPUs (Intel Xeon).", "r²SCAN single point (7 atoms, 576 k-points): 10 s on 4 vCPUs (AMD EPYC).", "Together these used 4.4 vCPU-minutes."]}}